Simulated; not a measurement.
{"formula": "C18H12Cl2N2O", "space_group": "P-1", "property": "electric field gradients and quadrupole couplings", "method": {"name": "r²SCAN+rVV10", "program": "dft", "known_error": "In our tests on 74 crystals, 83 quadrupole couplings of various elements lay typically 10% from the measured ones, and within 25% four times in five, though small ones can be far off."}, "notes": ["The gradients are for atoms at rest. Vzz is the tensor's principal value of largest size. A coupling is the size of eQVzz/h, for the isotope's tabulated quadrupole moment Q (Stone, IAEA, INDC(NDS)-0833, 2021). A site's number counts its element's sites in the structure's order.", "Our tests had no ²H, and no ¹⁴N in a molecule. Where water or a CH₃, NH₃ or NH₄ group turns, a measured coupling is an average, and can be far smaller.", "The remaining notes are on the crystal's structure and ground state.", "In a crystal of molecules, the gap in r²SCAN+rVV10 was typically 35 to 45% narrower than by G₀W₀ in our tests."], "caution": "Some of these results are doubtful; see the notes after them.", "values": {"sites": {"C1": {"Vzz_1e21_V_per_m2": 3.18, "asymmetry": 0.13}, "C2": {"Vzz_1e21_V_per_m2": 1.9, "asymmetry": 0.23}, "C3": {"Vzz_1e21_V_per_m2": 2.5, "asymmetry": 0.23}, "C4": {"Vzz_1e21_V_per_m2": -3.33, "asymmetry": 0.3}, "C5": {"Vzz_1e21_V_per_m2": 1.92, "asymmetry": 0.8}, "C6": {"Vzz_1e21_V_per_m2": 4.8, "asymmetry": 0.26}, "C7": {"Vzz_1e21_V_per_m2": 3.05, "asymmetry": 0.07}, "C8": {"Vzz_1e21_V_per_m2": 2.48, "asymmetry": 0.28}, "C9": {"Vzz_1e21_V_per_m2": -3.68, "asymmetry": 0.47}, "C10": {"Vzz_1e21_V_per_m2": 2.0, "asymmetry": 0.64}, "C11": {"Vzz_1e21_V_per_m2": 3.17, "asymmetry": 0.11}, "C12": {"Vzz_1e21_V_per_m2": -2.77, "asymmetry": 0.22}, "C13": {"Vzz_1e21_V_per_m2": 2.49, "asymmetry": 0.44}, "C14": {"Vzz_1e21_V_per_m2": -3.53, "asymmetry": 0.67}, "C15": {"Vzz_1e21_V_per_m2": 2.77, "asymmetry": 0.32}, "C16": {"Vzz_1e21_V_per_m2": 1.64, "asymmetry": 0.32}, "C17": {"Vzz_1e21_V_per_m2": 3.0, "asymmetry": 0.03}, "C18": {"Vzz_1e21_V_per_m2": 2.62, "asymmetry": 0.24}, "H1": {"Vzz_1e21_V_per_m2": 2.85, "asymmetry": 0.07, "isotope": "2H", "quadrupole_coupling_size_MHz": 0.197, "highest_NQR_line_MHz": 0.151}, "H2": {"Vzz_1e21_V_per_m2": 2.84, "asymmetry": 0.06, "isotope": "2H", "quadrupole_coupling_size_MHz": 0.196, "highest_NQR_line_MHz": 0.15}, "H3": {"Vzz_1e21_V_per_m2": 2.86, "asymmetry": 0.07, "isotope": "2H", "quadrupole_coupling_size_MHz": 0.198, "highest_NQR_line_MHz": 0.152}, "H4": {"Vzz_1e21_V_per_m2": 2.48, "asymmetry": 0.04, "isotope": "2H", "quadrupole_coupling_size_MHz": 0.171, "highest_NQR_line_MHz": 0.13}, "H5": {"Vzz_1e21_V_per_m2": 2.87, "asymmetry": 0.04, "isotope": "2H", "quadrupole_coupling_size_MHz": 0.198, "highest_NQR_line_MHz": 0.151}, "H6": {"Vzz_1e21_V_per_m2": 2.87, "asymmetry": 0.06, "isotope": "2H", "quadrupole_coupling_size_MHz": 0.198, "highest_NQR_line_MHz": 0.151}, "H7": {"Vzz_1e21_V_per_m2": 2.97, "asymmetry": 0.08, "isotope": "2H", "quadrupole_coupling_size_MHz": 0.205, "highest_NQR_line_MHz": 0.158}, "H8": {"Vzz_1e21_V_per_m2": 2.86, "asymmetry": 0.06, "isotope": "2H", "quadrupole_coupling_size_MHz": 0.198, "highest_NQR_line_MHz": 0.152}, "H9": {"Vzz_1e21_V_per_m2": 2.99, "asymmetry": 0.07, "isotope": "2H", "quadrupole_coupling_size_MHz": 0.207, "highest_NQR_line_MHz": 0.159}, "H10": {"Vzz_1e21_V_per_m2": 2.7, "asymmetry": 0.06, "isotope": "2H", "quadrupole_coupling_size_MHz": 0.186, "highest_NQR_line_MHz": 0.143}, "H11": {"Vzz_1e21_V_per_m2": 2.87, "asymmetry": 0.07, "isotope": "2H", "quadrupole_coupling_size_MHz": 0.198, "highest_NQR_line_MHz": 0.152}, "H12": {"Vzz_1e21_V_per_m2": 2.84, "asymmetry": 0.07, "isotope": "2H", "quadrupole_coupling_size_MHz": 0.196, "highest_NQR_line_MHz": 0.151}, "O": {"Vzz_1e21_V_per_m2": -17.5, "asymmetry": 0.21, "isotope": "17O", "quadrupole_coupling_size_MHz": 10.8, "highest_NQR_line_MHz": 3.22}, "N1": {"Vzz_1e21_V_per_m2": -8.73, "asymmetry": 0.94, "isotope": "14N", "quadrupole_coupling_size_MHz": 4.32, "highest_NQR_line_MHz": 4.25}, "N2": {"Vzz_1e21_V_per_m2": -5.97, "asymmetry": 0.49, "isotope": "14N", "quadrupole_coupling_size_MHz": 2.95, "highest_NQR_line_MHz": 2.57}, "Cl1": {"Vzz_1e21_V_per_m2": 34.9, "asymmetry": 0.15, "Vzz_axis": "towards a neighbouring C", "isotope": "35Cl", "quadrupole_coupling_size_MHz": 68.9, "highest_NQR_line_MHz": 34.6}, "Cl2": {"Vzz_1e21_V_per_m2": 34.6, "asymmetry": 0.15, "Vzz_axis": "towards a neighbouring C", "isotope": "35Cl", "quadrupole_coupling_size_MHz": 68.4, "highest_NQR_line_MHz": 34.3}}}, "structure": {"cell": {"a": 9.419, "b": 9.33, "c": 9.449, "alpha": 89.45, "beta": 117.24, "gamma": 90.62}, "sites": [["C", "2i", 0.0349, 0.1982, 0.1761], ["C", "2i", 0.0456, 0.7879, 0.542], ["C", "2i", 0.0844, 0.1582, 0.0649], ["C", "2i", 0.0911, 0.2542, 0.4535], ["C", "2i", 0.1435, 0.2045, 0.3381], ["C", "2i", 0.1417, 0.9068, 0.6322], ["C", "2i", 0.2052, 0.492, 0.988], ["C", "2i", 0.2089, 0.5542, 0.1222], ["C", "2i", 0.2442, 0.1255, 0.1163], ["C", "2i", 0.2744, 0.4933, 0.7647], ["C", "2i", 0.3026, 0.1666, 0.3867], ["C", "2i", 0.2998, 0.4457, 0.5489], ["C", "2i", 0.2888, 0.5534, 0.9124], ["C", "2i", 0.2988, 0.6785, 0.1826], ["C", "2i", 0.3542, 0.1276, 0.2768], ["C", "2i", 0.3564, 0.5352, 0.6765], ["C", "2i", 0.3824, 0.6755, 0.9788], ["C", "2i", 0.3888, 0.738, 0.1142], ["H", "2i", 0.0011, 0.1552, 0.9393], ["H", "2i", 0.0881, 0.7713, 0.8633], ["H", "2i", 0.0808, 0.7338, 0.4625], ["H", "2i", 0.0909, 0.9734, 0.6936], ["H", "2i", 0.1346, 0.3962, 0.9385], ["H", "2i", 0.1402, 0.5084, 0.1776], ["H", "2i", 0.3259, 0.4388, 0.4496], ["H", "2i", 0.3865, 0.1662, 0.5121], ["H", "2i", 0.444, 0.6194, 0.7024], ["H", "2i", 0.4779, 0.0995, 0.3148], ["H", "2i", 0.4494, 0.7246, 0.9234], ["H", "2i", 0.461, 0.8332, 0.1644], ["O", "2i", 0.2721, 0.939, 0.6404], ["N", "2i", 0.1727, 0.3861, 0.6939], ["N", "2i", 0.1897, 0.3561, 0.5626], ["Cl", "2i", 0.3066, 0.0835, 0.9756], ["Cl", "2i", 0.2947, 0.7626, 0.344]], "relaxed_in": "r²SCAN+rVV10", "starting_structure": "a measured one from the Crystallography Open Database"}, "ground_state": {"method": "r²SCAN+rVV10", "program": "dft", "energy_above_hull_meV_per_atom": 331, "magnetic_order": "none"}, "notes_on_the_results": {"notes": ["By Löwdin's projections, Cl1's p orbital along the axis of Vzz holds 1.27 electrons, and the two across it 1.93 each on average; Cl2's p orbital along the axis of Vzz holds 1.27 electrons, and the two across it 1.93 each on average. These counts move charge from anions to cations, so they compare only between sites with like neighbours, and to about 0.03 electron. In our tests such counts followed large changes of a gradient, but not always those of about 10%.", "Where the asymmetry is near 1, Vzz's sign and axis say little.", "The remaining notes are on the crystal's structure and ground state.", "Its volume ends 8% smaller than in the measured structure from which it began. The calculation leaves out thermal and zero-point expansion."]}, "run_times": {"this_property": ["r²SCAN+rVV10 single point with electric field gradients (70 atoms, 4×4×4 k-mesh): 38 s on 16 vCPUs (Intel Xeon).", "r²SCAN+rVV10 single point (70 atoms, 4×4×4 k-mesh): 1.9 min on 16 vCPUs (Intel Xeon).", "Together these used 41 vCPU-minutes."]}}